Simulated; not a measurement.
{"formula": "MgF2", "space_group": "P4_2/mnm", "property": "the gap in a hybrid whose exact exchange follows the crystal's screening at every distance", "method": {"name": "a range-separated dielectric-dependent hybrid, starting from the crystal as relaxed in r²SCAN", "program": "dft", "run_in": "DD-RSH-CAM", "in_general": "DD-RSH-CAM (Chen et al., 2018, Phys. Rev. Materials 2, 073803) has full exact exchange at short range, and at long range a share 1/ε∞, by r²SCAN. Elements beyond Ni bring spin–orbit coupling, except beside some lanthanides. Zero-point motion is omitted. On 37 semiconductors without O or Cu, at measured cells, its mean error was 0.16 eV, and plain HSE06's 0.22. Many oxides' gaps are 0.5 to 1 eV too wide. The DFT code gives the permittivity, the screening and the levels. Our own scripts fit the range, and find the band edges, taking levels between the k-mesh's points from a like hybrid of shorter range.", "caveats": ["DD-RSH-CAM tends to overestimate gaps over 10 eV. In our tests four that it put at 13.7 to 23.7 eV were 0.6 to 2.1 eV too wide, with zero-point motion allowed for."]}, "notes": ["The DFT code calculated the crystal as relaxed in r²SCAN, with no atom moved, and made its orbitals self-consistent in the dielectric-dependent hybrid DD-RSH-CAM. Here its share of exact exchange falls from 100% at short range to 51.2% at long range, and the rest is PBE's. The share is half way down when two electrons are 0.32 Å apart.", "DD-RSH-CAM tends to overestimate gaps over 10 eV. In our tests four that it put at 13.7 to 23.7 eV were 0.6 to 2.1 eV too wide, with zero-point motion allowed for."], "values": {"band_gap_by_DD-RSH-CAM_in_eV": 14.24, "excess_of_the_least_direct_gap_over_the_band_gap_by_DD-RSH-CAM_in_eV": 0, "electronic_permittivity_by_r²SCAN": 1.95, "inverse_range_of_the_screening_in_Å⁻¹": 1.51}, "structure": {"cell": {"a": 4.622, "c": 3.047}, "sites": [["Mg", "2a", 0, 0, 0], ["F", "4f", 0.3029, 0.3029, 0]], "relaxed_in": "r²SCAN", "starting_structure": "a measured one from the Crystallography Open Database"}, "notes_on_the_results": {"notes": ["The share at long range is the inverse of the electronic permittivity, which by perturbation theory in r²SCAN is 1.95, the mean of the principal values 1.94, 1.94 and 1.97.", "The inverse range, μ = 1.51 Å⁻¹, is fitted to the screening, as calculated at 266 wavevectors in the random-phase approximation on r²SCAN's bands.", "Band gap in DD-RSH-CAM, without spin–orbit coupling: 14.24 eV, direct, at Γ."]}, "run_times": {"this_calculation": ["r²SCAN DFPT permittivity and Born charges with their ground state (6 atoms, 128 k-points): 12 s on 4 vCPUs (Intel Xeon).", "RPA@r²SCAN dielectric matrix at one q-point with its ground state (6 atoms, 8 k-points, 584 empty bands, 150 eV screening cutoff): 5 s on 4 vCPUs (Intel Xeon).", "DD-RSH-CAM single point (6 atoms, 108 k-points): 25 s on 16 vCPUs (Intel Xeon).", "DD-RSH-CAM's screened stand-in single point with band energies (6 atoms, 108 k-points, bands at 3 k-points): 19 s on 16 vCPUs (AMD EPYC).", "Together these used 13 vCPU-minutes."]}}